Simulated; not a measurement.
{"formula": "CaCo2As2", "space_group": "P4/nmm", "property": "magnetic ground state among collinear orders", "method": {"name": "r²SCAN", "program": "dft", "known_error": "On metals of V to Ni other than oxides and halides in our tests, it told rightly whether a magnet has a net moment or is an antiferromagnet in 82 of 96, made strong magnets' net moments 14% too large on average, and gave moments to 13 of 22 that have no magnetic order. Its competing phases and elements may have used any of our builds. Put on one zero, their energies agreed within 0.13 meV per atom in nine of ten, but about one magnetic run in fifty ended in another state."}, "notes": ["The moments are spins alone, and a site's is that within a sphere whose radius is about 0.4 of its atom's shortest bond.", "A label such as Co1 counts that element's sites, in the structure's order.", "r²SCAN puts the magnetic metals Cr, Fe and Co too low in energy beside many of their compounds, so one that has been made can seem unstable, most of all where that element is among its competing phases.", "Plain r²SCAN's moments in the antiferromagnetic metals that we tested were about right where the measured ones are large, but 1 to 2 μB too high where those are about 2 μB or less. Plain r²SCAN also gives moments, small or large, to many metals that have no magnetic order."], "caution": "Some of these results are doubtful; see the notes after them.", "values": {"magnetic_order": "antiferromagnetic", "kind_of_order_is_decided_in_this_method": true, "net_moment_μB_per_formula_unit": 0.0, "site_moments_μB": {"Co1": [1.64, -1.64]}, "list_of_orders": [{"order": "the ground state's order (spins opposed in half of the Co1–Co1 pairs at 2.90 Å, all at 4.10 Å and none at 9.60 Å)", "energy_meV_per_magnetic_atom": -43}, {"order": "spins opposed in half of the Co1–Co1 pairs at 2.90 Å, all at 4.10 Å and all at 9.60 Å", "energy_meV_per_magnetic_atom": -39}, {"order": "spins opposed in none of the Co1–Co1 pairs at 2.90 Å, none at 4.10 Å and all at 9.60 Å", "energy_meV_per_magnetic_atom": -0.4}, {"order": "parallel spins", "energy_meV_per_magnetic_atom": 0}, {"order": "spins opposed in all of the Co1–Co1 pairs at 2.90 Å, none at 4.10 Å and none at 9.60 Å", "energy_meV_per_magnetic_atom": 73}]}, "structure": {"origin_choice": 2, "cell": {"a": 4.098, "c": 9.597}, "sites": [["Ca", "2c", 0.25, 0.25, 0.257], ["Co", "2a", 0.75, 0.25, 0], ["Co", "2c", 0.25, 0.25, 0.6136], ["As", "2b", 0.75, 0.25, 0.5], ["As", "2c", 0.25, 0.25, 0.8587]], "relaxed_in": "r²SCAN", "starting_structure": "a calculated one from the Open Quantum Materials Database"}, "ground_state": {"method": "r²SCAN", "program": "dft", "energy_above_hull_meV_per_atom": 63}, "notes_on_the_results": {"notes": ["By their coarse meshes of k-points, the list's energies can be several meV off.", "Another structure of this formula, one from the Materials Project in space group I4/mmm, lies 62 meV per atom below the crystal.", "Spins are opposed in half of the Co1–Co1 pairs at 2.90 Å and in all at 4.10 Å. The spins form alternating (110) layers, 2.9 Å apart.", "This is the lowest state found from 16 collinear starts. The list's distances and energies, per magnetic atom, are from rougher runs with fewer k-points, on one structure close to the final one. With the two compared states relaxed and with the full k-points, this state lies 41 meV per magnetic atom below parallel spins. The list leaves out further states, from +44 up. The atoms that count as magnetic here are half of the Co.", "In its magnetic order, a distortion strains the crystal by up to 0.4%, which is averaged out in the structure that is given."]}}